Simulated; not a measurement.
{"formula": "Ga3AlP4", "space_group": "P-43m", "property": "a dopant's or impurity's charge states, levels and formation energy", "of": {"defect": "Ge on P's site"}, "series": ["Guests on P's site in Ga3AlP4 (P-43m)", "Ge on P's site in different crystals"], "results": {"r²SCAN": {"method": {"name": "r²SCAN supercell at one k-point, searched from several starting structures in PBEsol, corrected for its size, and set against HSE06's band edges, with the energies of the states that are stable or nearly so from a larger supercell of 96 atoms", "program": "VASP 6.6.1 for the supercells and the alignment of the band edges, and our DFT code for the host's permittivities, gap in HSE06 and competing phases, with our own scripts for the search, the relaxations and the size correction", "known_error": "As it's run here, 23 levels of single acceptors were 0.20 eV from measured ones on average, or 48% of their mean depth, and mostly too deep. It gave no value for 1 more, which may be the harder ones. The tests of the method as it's run here weren't blind: the calculation, and our rules for which values count, were refined after results on those cases had been seen, though nothing was fitted to them. With earlier builds and no larger supercell, a blind test missed our pass mark on 15 acceptors, whose depths were 0.20 eV from measured ones on average (75% of the mean depth), and mostly too large. Formation energies were checked only for 8 interstitial 3d metals in Si, and were 0.43 eV (16%) from measured ones on average, and mostly too low.", "formation_energies": "They are VASP's, all lowered by 0.01 eV, which is our DFT code's difference from it on single points at a charge of −1, each with its own elements. That is because VASP's PAW files here are lighter."}, "values": {"host_band_gap_in_HSE06_eV": 2.29, "stable_charges": [1, 0, -1], "transition_levels": [{"charges": "+1/0", "above_valence_band_eV": 0.21, "below_conduction_band_eV": 2.08}, {"charges": "0/-1", "above_valence_band_eV": 0.54, "below_conduction_band_eV": 1.75}], "formation_energy_with_fermi_level_at_valence_band_top_eV": {"+1": 0.97, "0": 1.18, "-1": 1.72}, "formation_energy_with_fermi_level_in_mid_gap_eV": 0.57, "growth_for_these_energies": {"favours_the_defect": "most", "chemical_potentials_from_elements_at_0_K_eV": {"Ge": 0.0, "P": -1.05}, "in_equilibrium_with": ["elemental Ga", "elemental Ge", "solid GaP from the Materials Project"]}, "unpaired_electrons": {"+1": 2, "0": 1, "-1": 0}}, "bader_charges": {"method": "Bader's partition of r²SCAN's density in our DFT code, on VASP's structures and spins, in units of e. They are usually much smaller than formal charges.", "by_the_cell's_charge": {"+1": {"guest": -0.56, "atom_that_it_replaces": -1.24, "nearest_neighbours": [{"element": "Ga", "count": 3, "mean_charge": 0.77, "in_the_perfect_crystal": 0.92}, {"element": "Al", "count": 1, "mean_charge": 2.1, "in_the_perfect_crystal": 2.21}]}, "0": {"guest": -0.67, "atom_that_it_replaces": -1.24, "nearest_neighbours": [{"element": "Ga", "count": 3, "mean_charge": 0.75, "in_the_perfect_crystal": 0.92}, {"element": "Al", "count": 1, "mean_charge": 2.08, "in_the_perfect_crystal": 2.21}]}, "−1": {"guest": -0.93, "atom_that_it_replaces": -1.24, "nearest_neighbours": [{"element": "Ga", "count": 3, "mean_charge": 0.73, "in_the_perfect_crystal": 0.92}, {"element": "Al", "count": 1, "mean_charge": 2.14, "in_the_perfect_crystal": 2.21}]}}}, "second_code": {"method": "Our DFT code repeated the stable states in r²SCAN as single points on VASP's structures and spins, with its own PAW files and its own energies of the elements. It then searched each for a lower electronic state, with the spin free and the atoms held. The structures, the band edges, any change in a larger supercell and any hydrogen-like estimate are taken from the first calculation, so those aren't checked.", "levels_above_valence_band": {"(+1/0)": {"VASP_eV": 0.21, "dft_eV": 0.21, "difference_as_percent_of_the_gap": 0.0}, "(0/−1)": {"VASP_eV": 0.54, "dft_eV": 0.53, "difference_as_percent_of_the_gap": -0.4}}, "formation_energy_from_the_elements_in_mid_gap": {"VASP_eV": 1.63, "dft_eV": 1.62, "difference_as_percent": -0.5}, "search_by_charge": {"+1": "It found no state more than 0.05 eV lower.", "0": "It found no state more than 0.05 eV lower.", "−1": "It found no state more than 0.05 eV lower."}}, "g0w0": {"method": "Our DFT code ran G₀W₀ from r²SCAN, without spin–orbit coupling, on the host's own cell, with a k-mesh of 3×3×3, and on the defect's closed shells, with the supercell's 48 sites and one k-point. A closed shell's quasiparticle gives the level with the atoms held, and our own code corrects that for the cell's size, taking its charge as a point. VASP's energy of the relaxation that follows is added where an electron leaves, and subtracted where one arrives. A level that takes several electrons at once is the mean of its steps. These levels weren't converged in the cell's size or checked against measurements, and a d or f level can depend strongly on the functional from which G₀W₀ starts.", "host's_gap_eV": 2.5, "levels": {"(0/−1)": {"r²SCAN's_level_as_percent_of_HSE06's_gap": 23, "G₀W₀'s_level_above_its_valence_band_eV": 0.56, "as_percent_of_its_gap": 23, "steps": [{"from_charge": -1, "to_charge": 0, "G₀W₀'s_level_with_the_atoms_held_eV": 0.22, "r²SCAN's_relaxation_energy_eV": 0.21, "change_in_a_larger_supercell_eV": 0.13}]}}}}, "HSE06": {"method": {"name": "HSE06 supercell at one k-point, with the atoms relaxed from where r²SCAN left them after a search in PBEsol, and corrected for its size, with r²SCAN's changes of energy in a larger supercell of 96 atoms", "program": "Our DFT code, after the semilocal runs in VASP 6.6.1, with our own scripts for the search, the relaxations and the size correction", "known_error": "As it's run here, 22 levels of single acceptors were 0.12 eV from measured ones on average, or 29% of their mean depth. It gave no value for 2 more, which may be the harder ones. The tests of the method as it's run here weren't blind: the calculation, and our rules for which values count, were refined after results on those cases had been seen, though nothing was fitted to them."}, "values": {"host_band_gap_eV": 2.29, "stable_charges": [1, 0, -1], "transition_levels": [{"charges": "+1/0", "above_valence_band_eV": 0.16, "below_conduction_band_eV": 2.12}, {"charges": "0/-1", "above_valence_band_eV": 0.48, "below_conduction_band_eV": 1.81}], "capture_of_a_carrier": {"charge_before": 0, "captures": "electron", "zero_phonon_line_eV": 1.81, "relaxation_energy_eV": 0.33, "mean_phonon_energy_meV": 37, "huang_rhys_factor": 9.0, "classical_barrier_to_nonradiative_capture_eV": 1.62, "emission_peak_if_radiative_eV": 1.47, "emission_width_at_300_K_eV": 0.33}}}, "DD-RSH-CAM": {"method": {"name": "DD-RSH-CAM supercell at one k-point, with the atoms relaxed from where r²SCAN left them after a search in PBEsol, and corrected for its size, with r²SCAN's changes of energy in a larger supercell of 96 atoms", "program": "Our DFT code, after the semilocal runs in VASP 6.6.1, with our own scripts for the search, the relaxations and the size correction", "known_error": "As it's run here, 20 levels of single acceptors were 0.53 eV from measured ones on average, or 122% of their mean depth, and mostly too deep. We count that as a miss. It gave no value for 4 more, which may be the harder ones. The tests of the method as it's run here weren't blind: the calculation, and our rules for which values count, were refined after results on those cases had been seen, though nothing was fitted to them."}, "values": {"host_band_gap_eV": 2.37, "stable_charges": [1, 0, -1], "transition_levels": [{"charges": "+1/0", "above_valence_band_eV": 0.28, "below_conduction_band_eV": 2.1}, {"charges": "0/-1", "above_valence_band_eV": 0.57, "below_conduction_band_eV": 1.81}], "capture_of_a_carrier": {"charge_before": 0, "captures": "electron", "zero_phonon_line_eV": 1.81, "relaxation_energy_eV": 0.32, "mean_phonon_energy_meV": 37, "huang_rhys_factor": 8.6, "classical_barrier_to_nonradiative_capture_eV": 1.7, "emission_peak_if_radiative_eV": 1.48, "emission_width_at_300_K_eV": 0.33}}}}, "formation_energy_from_the_elements_in_mid_gap": {"about": "The guest comes from its element at 0 K, and any atom that it replaces returns to its own, so no compound limits their chemical potentials. The Fermi level is in the middle of HSE06's gap, and each method has its own lowest charge there. The elements have r²SCAN's structures and magnetic orders in each method, but for weak moments and moves worth under 0.05 eV, and any change that r²SCAN found in a larger supercell is added in each. Unless it's noted otherwise, the r²SCAN and rev-vdW-DF2 values are VASP's, shifted by our DFT code's difference from it on single points in r²SCAN. The HSE06 value comes from the same code and supercells as its levels, with no dispersion forces. The rev-vdW-DF2 value comes from single points in VASP on r²SCAN's structures and spins, at each charge within 0.5 eV of the lowest in r²SCAN. HSE06's and rev-vdW-DF2's formation energies haven't been checked against measurements.", "r²SCAN": {"program": "VASP, shifted towards our DFT code", "charge": -1, "energy_eV": 1.62}, "HSE06": {"program": "our DFT code", "charge": -1, "energy_eV": 1.7, "by_charge_with_fermi_level_at_valence_band_top_eV": {"+1": 2.2, "0": 2.36, "−1": 2.84}}, "rev-vdW-DF2": {"program": "VASP, shifted towards our DFT code", "charge": -1}}, "explaining_quantities": {"about": "These are for the first supercell, and the charges that came out stable, except those whose energy is only an estimate. Each functional relaxes from the last one's structure, and stops once it's predicted to gain under 8 meV more (16 in r²SCAN, after its first step), so distances may be a few hundredths of an Å off its own minimum, or still the last one's. One k-point can split bonds that should be equal, by as much as 6% for a soft centre in a narrow gap, and so a splitting of that size doesn't show a real distortion. A guest's move off its site may be false too. Orbitals are Kohn–Sham ones at the supercell's one k-point, which misses the band edges, and count from that functional's own valence-band top with no correction for the cell's charge, so they aren't transition levels. The nearest atoms needn't all be bonded.", "host_band_edges_on_r²SCAN's_structure_with_the_mean_potentials_aligned": {"r²SCAN": {"valence_band_top_eV": 0.0, "conduction_band_bottom_eV": 1.89}, "HSE06": {"valence_band_top_eV": -0.26, "conduction_band_bottom_eV": 2.03}}, "host_static_permittivity_in_r²SCAN_principal_values": [10.9, 10.9, 10.9], "r²SCAN": {"moments_and_shares": "within VASP's atomic spheres", "nearest_atoms_of_the_replaced_atom_Å": {"Ga": [2.36, 2.36, 2.36], "Al": [2.36]}, "by_charge": {"+1": {"no_atom_moved_in_this_functional": true, "nearest_atoms_Å": {"Ga": [2.42, 2.45, 2.53], "Al": [2.57]}, "guest_off_its_site_Å": 0.05, "largest_move_of_a_host_atom_Å": 0.16, "the_cell's_moment_μB": 2, "moment_on_the_guest_μB": 0.4, "highest_filled_orbital": {"eV": -0.46, "percent_on_the_guest": 20}, "lowest_empty_orbital": {"eV": -0.01, "percent_on_the_guest": 28}}, "0": {"no_atom_moved_in_this_functional": true, "nearest_atoms_Å": {"Ga": [2.39, 2.4, 2.4], "Al": [2.56]}, "guest_off_its_site_Å": 0.09, "largest_move_of_a_host_atom_Å": 0.11, "the_cell's_moment_μB": 1, "moment_on_the_guest_μB": 0.21, "highest_filled_orbital": {"eV": -0.3, "percent_on_the_guest": 23}, "lowest_empty_orbital": {"eV": 0.21, "percent_on_the_guest": 34}}, "-1": {"no_atom_moved_in_this_functional": true, "nearest_atoms_Å": {"Ga": [2.37, 2.38, 2.38], "Al": [2.4]}, "guest_off_its_site_Å": 0.02, "largest_move_of_a_host_atom_Å": 0.06, "the_cell's_moment_μB": 0, "highest_filled_orbital": {"eV": -0.1, "percent_on_the_guest": 29}, "lowest_empty_orbital": {"eV": 2.16, "percent_on_the_guest": 1}}}}, "HSE06": {"moments_and_shares": "Hirshfeld's and Voronoi's, in our DFT code", "nearest_atoms_of_the_replaced_atom_Å": {"Ga": [2.36, 2.36, 2.36], "Al": [2.36]}, "by_charge": {"+1": {"nearest_atoms_Å": {"Ga": [2.43, 2.48, 2.58], "Al": [2.61]}, "guest_off_its_site_Å": 0.08, "largest_move_of_a_host_atom_Å": 0.19, "the_cell's_moment_μB": 2, "moment_on_the_guest_μB": 0.69, "highest_filled_orbital": {"eV": -0.41, "percent_on_the_guest": 21}, "lowest_empty_orbital": {"eV": 0.46, "percent_on_the_guest": 29}}, "0": {"nearest_atoms_Å": {"Ga": [2.4, 2.41, 2.41], "Al": [2.59]}, "guest_off_its_site_Å": 0.1, "largest_move_of_a_host_atom_Å": 0.13, "the_cell's_moment_μB": 1, "moment_on_the_guest_μB": 0.35, "highest_filled_orbital": {"eV": -0.26, "percent_on_the_guest": 22}, "lowest_empty_orbital": {"eV": 0.66, "percent_on_the_guest": 31}}, "-1": {"no_atom_moved_in_this_functional": true, "nearest_atoms_Å": {"Ga": [2.37, 2.38, 2.38], "Al": [2.4]}, "guest_off_its_site_Å": 0.02, "largest_move_of_a_host_atom_Å": 0.06, "the_cell's_moment_μB": 0, "highest_filled_orbital": {"eV": -0.12, "percent_on_the_guest": 24}, "lowest_empty_orbital": {"eV": 2.58, "percent_on_the_guest": 1}}}}, "DD-RSH-CAM": {"moments_and_shares": "Hirshfeld's and Voronoi's, in our DFT code", "nearest_atoms_of_the_replaced_atom_Å": {"Al": [2.35], "Ga": [2.37, 2.37, 2.37]}, "by_charge": {"+1": {"nearest_atoms_Å": {"Ga": [2.44, 2.49, 2.58], "Al": [2.6]}, "guest_off_its_site_Å": 0.08, "largest_move_of_a_host_atom_Å": 0.19, "the_cell's_moment_μB": 2, "moment_on_the_guest_μB": 0.68, "highest_filled_orbital": {"eV": -0.37, "percent_on_the_guest": 22}, "lowest_empty_orbital": {"eV": 0.62, "percent_on_the_guest": 29}}, "0": {"nearest_atoms_Å": {"Ga": [2.41, 2.42, 2.42], "Al": [2.59]}, "guest_off_its_site_Å": 0.1, "largest_move_of_a_host_atom_Å": 0.13, "the_cell's_moment_μB": 1, "moment_on_the_guest_μB": 0.35, "highest_filled_orbital": {"eV": -0.21, "percent_on_the_guest": 23}, "lowest_empty_orbital": {"eV": 0.79, "percent_on_the_guest": 30}}, "-1": {"nearest_atoms_Å": {"Ga": [2.39, 2.39, 2.39], "Al": [2.4]}, "guest_off_its_site_Å": 0.02, "largest_move_of_a_host_atom_Å": 0.06, "the_cell's_moment_μB": 0, "highest_filled_orbital": {"eV": -0.07, "percent_on_the_guest": 25}, "lowest_empty_orbital": {"eV": 2.7, "percent_on_the_guest": 1}}}}}, "structure": {"host": {"relaxed_in": "r²SCAN", "relaxed_by": "our DFT code", "cell": {"a": 5.459}, "sites": [["Ga", "3c", 0, 0.5, 0.5], ["Al", "1a", 0, 0, 0], ["P", "4e", 0.25, 0.25, 0.25]], "starting_structure": "an ordered model of a disordered alloy, made by putting other elements into a structure from the Materials Project or the Crystallography Open Database and relaxing it with the learned potential PET-OMat"}, "defect_in_r²SCAN": {"supercell_vectors_Å": [[-5.459, -5.459, 5.459], [-5.459, 5.459, 5.459], [-5.459, 0.0, -10.919]], "the_16_nearest_atoms_from_the_guest_by_charge_Å": {"+1": [["Ga", -1.47, 1.32, 1.4], ["Ga", 1.47, 1.32, -1.46], ["Ga", 1.48, -1.49, 1.41], ["Al", -1.48, -1.49, -1.47], ["P", -0.01, 2.67, 2.7], ["P", 0.0, 2.66, -2.74], ["P", 2.75, 2.68, -0.02], ["P", -2.76, 2.69, -0.01], ["P", 2.75, -0.02, 2.72], ["P", -0.01, -2.77, 2.71], ["P", -2.76, -0.02, -2.77], ["P", 0.01, -2.78, -2.76], ["P", -2.79, -0.06, 2.76], ["P", -2.76, -2.79, 0.0], ["P", 2.76, -2.8, -0.04], ["P", 2.78, -0.06, -2.8]], "0": [["Ga", 1.32, 1.34, -1.47], ["Ga", 1.32, -1.49, 1.34], ["Ga", -1.5, 1.33, 1.32], ["Al", -1.5, -1.48, -1.45], ["P", 2.67, -0.06, 2.69], ["P", -0.07, 2.68, 2.69], ["P", 2.69, 2.7, -0.06], ["P", 2.7, -0.04, -2.79], ["P", -2.81, -0.04, 2.71], ["P", -0.05, 2.72, -2.8], ["P", 2.7, -2.81, -0.03], ["P", -0.05, -2.81, 2.72], ["P", -2.82, 2.72, -0.04], ["P", -0.04, -2.78, -2.76], ["P", -2.79, -0.03, -2.77], ["P", -2.8, -2.79, -0.01]], "-1": [["Ga", -1.34, 1.39, 1.38], ["Ga", 1.38, -1.35, 1.39], ["Ga", 1.38, 1.39, -1.35], ["Al", -1.38, -1.39, -1.39], ["P", -2.73, 0.03, 2.74], ["P", 2.75, 0.03, -2.72], ["P", -2.73, -2.74, 0.0], ["P", -2.74, 0.01, -2.74], ["P", 2.75, -2.73, 0.03], ["P", 0.01, -2.75, -2.74], ["P", 0.02, -2.74, 2.76], ["P", -2.73, 2.77, 0.03], ["P", 0.03, 2.77, -2.74], ["P", 2.76, 0.01, 2.77], ["P", 2.76, 2.77, 0.0], ["P", 0.0, 2.77, 2.77]]}}}, "notes": {"on all the methods": ["Charges from +3 to −1 were calculated, in a supercell of 48 atoms whose images lie 9.5 Å apart. There, at one mean-value k-point, away from Γ, VASP relaxed 50 defect structures with PBEsol, and then, with r²SCAN, the best at each charge that the defect held. A relaxation stops, often at its first step in the second functional, once it is predicted to gain under 4 meV more in the first or 8 meV in the second (16 after its first step), and that gain is counted. One that runs out of steps may have up to 50 meV left. The size correction (after Kumagai and Oba) uses a static permittivity of 10.9. Of the structures in PBEsol, 20 began from random distortions, at charges of +1, 0 and −1. Where PBEsol left other forms near the best there, the lowest few were relaxed in r²SCAN too. Last, two in PBEsol began from the best structure of a nearby charge. That stage found no clearly lower state that is counted.", "Only the nearest neighbours are listed, so longer bonds may be left out.", "Every value leaves out spin–orbit coupling, which in r²SCAN narrows the host's gap by 0.02 eV (1%).", "The host was relaxed with its symmetry kept. On a coarser k-mesh that both codes took, VASP's gap with the supercell's PAW files differs from our DFT code's in HSE06 by +0.000 eV (+0.0%), and in DD-RSH-CAM by +0.007 eV (+0.3%).", "DD-RSH-CAM's share of exact exchange comes from the electronic permittivity in r²SCAN, and wasn't made self-consistent. Fitted to the screening in the random-phase approximation on r²SCAN's bands, its inverse range is 1.25 Å⁻¹.", "The search can still miss a lower structure. In 91 settled defects of a random sample, twelve further random starting structures at each charge that they held lowered the least energy at some Fermi level by over 0.1 eV in 11, in r²SCAN's first supercell. The median of those falls was 0.4 eV (17% of the gap), and the largest 1.9 eV. Counting unstable charges too, 27 of 424 states fell by over 0.1 eV. This record's values include no such further random structures.", "To scale any error here, 0.1 eV is 4.4% of this crystal's gap in HSE06. The tests and other runs of ours that the methods' notes cite mostly used earlier builds of the programs."], "on r²SCAN": ["Aligned by the mean electrostatic potential, HSE06's valence-band top lies 0.26 eV below r²SCAN's, and its conduction-band bottom 0.14 eV above r²SCAN's, whose gap is 1.89 eV with the supercell's settings. Unless it is said below, a deep level stays put while those edges move, so its depth changes by that edge's shift.", "With r²SCAN, VASP also relaxed the states that are stable or nearly so in a larger supercell, of 96 atoms whose images lie 13.4 Å apart, and corrected them likewise. That changed their energies by −0.36 eV at +1, −0.13 eV at 0 and 0.00 eV at −1. The results include those changes, while the structures and the relaxation that follows a capture are the first cell's. Any other charge takes the change of the nearest one that was repeated. Counting from the valence-band top, the first cell alone gave (0/−1) at 0.41 eV. A still larger cell might move (+1/0) and (0/−1) by up to as much again, either way.", "At a charge of −1, it has 3 Ga at 2.38 Å and 1 Al at 2.40 Å, where P had 3 Ga at 2.36 Å and 1 Al at 2.36 Å. At a charge of 0, with one unpaired electron and 39% of the atoms' spin on one Ge, it has 3 Ga at 2.40 Å and 1 Al at 2.56 Å, where P had 3 Ga at 2.36 Å and 1 Al at 2.36 Å. At a charge of +1, with two unpaired electrons and 36% of the atoms' spin on one Ge, it has 3 Ga at 2.42 to 2.53 Å and 1 Al at 2.57 Å, where P had 3 Ga at 2.36 Å and 1 Al at 2.36 Å.", "These energies put the crystal 3 meV per atom above its competing phases of other formulas, which is within the functional's error, so it is taken as level with them, which narrows the chemical potentials' range or fixes them.", "The atoms then move, by 1.8 amu^½ Å in mass-weighted distance, and give 0.25 eV to phonons, so the emission peaks at 1.50 eV. Of that relaxation, 0.04 eV is the correction for the cell's size, mostly for the ions' polarisation beyond it. The motion and its forces are only those within the cell. By the forces that set off that motion, the phonons' mean energy is 37 meV, and so the Huang–Rhys factor is 6.7. That makes the band 0.23 eV wide at half its height in the cold, and 0.29 eV at 300 K. The two states' parabolas cross 2.3 eV up, which is the classical barrier to capture without light. Any error in HSE06's gap passes into these energies. Stiff modes rule the phonons' mean energy, so the Huang–Rhys factor is a lower bound. In our tests of an earlier version of this method in GaN, emission peaks were 0.15 to 0.9 eV too low, or 4 to 26% of its gap.", "With the Fermi level at the valence-band top, the formation energy is 2.27 eV at a charge of +3. By these runs that charge is never stable, and in a larger cell the defect may not keep it.", "With the Fermi level less than 0.57 eV below the conduction-band bottom its energy is below zero, so it would form until it had pushed the Fermi level back.", "At a charge of +2, where it isn't stable, the last carriers may be the band's own, which only so small a cell holds near the defect. The level (+1/0) lies inside r²SCAN's own valence band, and would leave the gap if it moved with that edge to HSE06's.", "The chemical potentials rest on energies at 0 K in r²SCAN, by our DFT code, of the elements, the host and any competing phases, each relaxed within its symmetry and searched for lower magnetic states in small cells. Those phases were picked from lists of known and predicted crystals by earlier calculations and learned potentials' estimates, so one may have been missed. Unmeasured cells that seem to be only the host with a little of the guest weren't counted."], "on HSE06": ["Our DFT code then relaxed the perfect cell and six of the defect's structures in HSE06, on the same lattice. The perfect cell's atoms hardly moved. The valence-band top and the gap of 2.29 eV are HSE06's by our DFT code for the crystal's own cell, whose atoms were relaxed likewise, but on a k-mesh and with its symmetry kept. That hardly changed the gap.", "At each structure's end our DFT code searched for a lower electronic state, with the net spin free. The atoms were held in that search, so it can miss a state that is lower only once they have moved. For the states that count it found none more than 0.03 eV lower.", "With r²SCAN, VASP also relaxed the states that are stable or nearly so in a larger supercell, of 96 atoms whose images lie 13.4 Å apart, and corrected them likewise. That changed their energies by −0.36 eV at +1, −0.13 eV at 0 and 0.00 eV at −1. HSE06 wasn't run in that cell, and its energies at those charges are given the same changes. A still larger cell might move a level by up to as much again, either way. Any other charge takes the change of the nearest one that was repeated.", "As the Fermi level rises through the gap, the defect's charge goes from +1 to 0, then −1. (+1/0) lies 0.16 eV above the valence-band top and 2.12 eV below the conduction-band bottom. (0/−1) lies 0.48 eV above the valence-band top and 1.81 eV below the conduction-band bottom.", "Counting from the valence-band top, the study from r²SCAN's energies, in the same gap, has (+1/0) at 0.21 eV; (0/−1) at 0.54 eV.", "At a charge of −1, it has 3 Ga at 2.38 Å and 1 Al at 2.40 Å, where P had 3 Ga at 2.36 Å and 1 Al at 2.36 Å. At a charge of 0, with one unpaired electron and 52% of the atoms' spin on one Ge and one Al, it has 3 Ga at 2.41 Å and 1 Al at 2.59 Å, where P had 3 Ga at 2.36 Å and 1 Al at 2.36 Å. At a charge of +1, with two unpaired electrons and 34% of the atoms' spin on one Ge, it has 3 Ga at 2.43 to 2.58 Å and 1 Al at 2.61 Å, where P had 3 Ga at 2.36 Å and 1 Al at 2.36 Å.", "The defect's own relaxation in HSE06 gained 0.02 eV at +3, 0.06 eV at +2, 0.03 eV at +1, 0.01 eV at 0 and 0.00 eV at −1.", "At a charge of 0 the defect can capture an electron from the conduction-band bottom, which frees 1.81 eV. The atoms then move, by 2.0 amu^½ Å in mass-weighted distance, and give 0.33 eV to phonons, so the emission peaks at 1.47 eV. Of that relaxation, 0.04 eV is the correction for the cell's size, mostly for the ions' polarisation beyond it. The motion and its forces are only those within the cell. By the forces that set off that motion, the phonons' mean energy is 37 meV, and so the Huang–Rhys factor is 9.0. That makes the band 0.26 eV wide at half its height in the cold, and 0.33 eV at 300 K. The two states' parabolas cross 1.6 eV up, which is the classical barrier to capture without light. Any error in HSE06's gap passes into these energies. Stiff modes rule the phonons' mean energy, so the Huang–Rhys factor is a lower bound. This hybrid's light, as it's calculated here, wasn't checked against measurement."], "on DD-RSH-CAM": ["Our DFT code then relaxed the perfect cell and six of the defect's structures in DD-RSH-CAM, on the same lattice. The perfect cell's atoms moved by up to 0.01 Å, which gained 0.01 eV, and the defect's structures were given the same moves beforehand. The valence-band top and the gap of 2.38 eV are DD-RSH-CAM's by our DFT code for the crystal's own cell, whose atoms were relaxed likewise, but on a k-mesh and with its symmetry kept. That widened the gap by 0.01 eV. DD-RSH-CAM's share of exact exchange falls from 100% at short range to 11% at long range, which is the inverse of the crystal's electronic permittivity, and is half way between at 0.4 Å.", "At each structure's end our DFT code searched for a lower electronic state, with the net spin free. The atoms were held in that search, so it can miss a state that is lower only once they have moved. For the states that count it found none more than 0.03 eV lower.", "With r²SCAN, VASP also relaxed the states that are stable or nearly so in a larger supercell, of 96 atoms whose images lie 13.4 Å apart, and corrected them likewise. That changed their energies by −0.36 eV at +1, −0.13 eV at 0 and 0.00 eV at −1. DD-RSH-CAM wasn't run in that cell, and its energies at those charges are given the same changes. A still larger cell might move a level by up to as much again, either way. Any other charge takes the change of the nearest one that was repeated.", "As the Fermi level rises through the gap, the defect's charge goes from +1 to 0, then −1. (+1/0) lies 0.28 eV above the valence-band top and 2.10 eV below the conduction-band bottom. (0/−1) lies 0.57 eV above the valence-band top and 1.81 eV below the conduction-band bottom.", "Counting from the valence-band top, the study from r²SCAN's energies, in HSE06's gap of 2.3 eV, has (+1/0) at 0.21 eV; (0/−1) at 0.54 eV.", "At a charge of −1, it has 3 Ga at 2.39 Å and 1 Al at 2.40 Å, where P had 1 Al at 2.35 Å and 3 Ga at 2.37 Å. At a charge of 0, with one unpaired electron and 51% of the atoms' spin on one Ge and one Al, it has 3 Ga at 2.42 Å and 1 Al at 2.59 Å, where P had 1 Al at 2.35 Å and 3 Ga at 2.37 Å. At a charge of +1, with two unpaired electrons and 34% of the atoms' spin on one Ge, it has 3 Ga at 2.44 to 2.58 Å and 1 Al at 2.60 Å, where P had 1 Al at 2.35 Å and 3 Ga at 2.37 Å.", "The defect's own relaxation in DD-RSH-CAM gained 0.05 eV at +3, 0.05 eV at +2, 0.03 eV at +1, 0.01 eV at 0 and 0.00 eV at −1.", "At a charge of 0 the defect can capture an electron from the conduction-band bottom, which frees 1.81 eV. The atoms then move, by 1.9 amu^½ Å in mass-weighted distance, and give 0.32 eV to phonons, so the emission peaks at 1.48 eV. Of that relaxation, 0.04 eV is the correction for the cell's size, mostly for the ions' polarisation beyond it. The motion and its forces are only those within the cell. By the forces that set off that motion, the phonons' mean energy is 37 meV, and so the Huang–Rhys factor is 8.6. That makes the band 0.26 eV wide at half its height in the cold, and 0.33 eV at 300 K. The two states' parabolas cross 1.7 eV up, which is the classical barrier to capture without light. Any error in DD-RSH-CAM's gap passes into these energies. Stiff modes rule the phonons' mean energy, so the Huang–Rhys factor is a lower bound. This hybrid's light, as it's calculated here, wasn't checked against measurement."]}, "run_times": ["HSE06 single point, with a search for lower states, in our DFT code, 2 runs (48 atoms): 38 to 96 s each on 8 vCPUs (AMD EPYC).", "HSE06 relaxation, with a search for lower states, in our DFT code, 7 runs (48 atoms): 35 to 822 s each on 8 vCPUs (AMD EPYC, Intel Xeon).", "HSE06 band edges of the host in our DFT code (8 atoms): 6 s on 16 vCPUs (AMD EPYC).", "HSE06 relaxation of the host's own cell in our DFT code (8 atoms): 9 s on 8 vCPUs (AMD EPYC).", "HSE06 band edges of the host in our DFT code (8 atoms): 7 s on 8 vCPUs (AMD EPYC).", "DD-RSH-CAM single point, with a search for lower states, in our DFT code, 2 runs (48 atoms): 43 to 88 s each on 8 vCPUs (AMD EPYC).", "DD-RSH-CAM relaxation, with a search for lower states, in our DFT code, 7 runs (48 atoms): 55 to 1,205 s each on 8 vCPUs (AMD EPYC, Intel Xeon).", "DD-RSH-CAM band edges of the host in our DFT code (8 atoms): 7 s on 16 vCPUs (AMD EPYC).", "DD-RSH-CAM relaxation of the host's own cell in our DFT code (8 atoms): 35 s on 8 vCPUs (Intel Xeon).", "DD-RSH-CAM band edges of the host in our DFT code (8 atoms): 15 s on 8 vCPUs (AMD EPYC).", "HSE06 single point of a reference in our DFT code, 2 runs (2 to 4 atoms): 9 to 16 s each on 8 vCPUs (AMD EPYC).", "r²SCAN single point, with a search for lower states, in our DFT code, 4 runs (48 atoms): 25 to 47 s each on 8 vCPUs (AMD EPYC, Intel Xeon).", "r²SCAN single point of a reference in our DFT code, 2 runs (2 to 4 atoms): 3 to 4 s each on 8 vCPUs (AMD EPYC).", "G₀W₀ of the host in our DFT code (8 atoms): 8 s on 16 vCPUs (AMD EPYC).", "G₀W₀ of a doped supercell in our DFT code (48 atoms): 51 s on 16 vCPUs (AMD EPYC)."]}